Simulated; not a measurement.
{"formula": "NaClO3", "space_group": "P2_13", "property": "the electronic and static permittivities, Born charges and optical vibrations at Γ", "method": {"name": "the dielectric response, starting from the crystal as relaxed in HSE06", "program": "our DFT code", "run_in": "HSE06", "as_run": ["Our DFT code calculated the response to a field and the vibrations at Γ by perturbation theory in HSE06, for the relaxed crystal. The force constants come from a coarser k-mesh than usual, and are corrected by the change that r²SCAN shows between the two."], "by_quantity": ["birefringence: HSE06, of the electrons alone, at long wavelengths; in size", "refractive index: HSE06, of the electrons alone, at long wavelengths"], "in_general": "Perturbation theory gives the electronic permittivity and, except in most magnets, the Born charges. Where it can't take the ground state's functional, another stands in. Harmonic vibrations give the ions' part. Against measurements, r²SCAN's electronic permittivity was typically 5% off (HSE06's 2%), at worst 31% high or 66% low, and the top frequency 3%. Across 120 crystals, r²SCAN's static permittivity was typically 4% off below 20, and 21% above. Our DFT code gives the electrons' response and force constants. A repeat uses VASP. Our own scripts take slopes where runs give only forces or Berry phases, impose symmetry and sum rules, find the modes, and apply Gonze and Lee's formulas."}, "notes": ["Our DFT code calculated the response to a field and the vibrations at Γ by perturbation theory in HSE06, for the relaxed crystal. The force constants come from a coarser k-mesh than usual, and are corrected by the change that r²SCAN shows between the two."], "structure": {"cell": {"a": 6.621}, "sites": [["Na", "4a", 0.0686, 0.0686, 0.0686], ["Cl", "4a", 0.4174, 0.4174, 0.4174], ["O", "12b", -0.0003, 0.195, 0.4075]], "relaxed_in": "HSE06", "starting_structure": "a measured one from the Crystallography Open Database"}, "values": {"electronic_permittivity": 2.2, "static_permittivity": 5.4, "refractive_index": 1.483, "birefringence": 0, "lowest_optical_vibration_at_Γ_in_cm⁻¹": 70, "highest_vibration_at_Γ_without_the_longitudinal_shift_in_cm⁻¹": 1039, "highest_vibration_at_Γ_with_the_longitudinal_shift_in_cm⁻¹": 1082}, "notes_on_the_results": {"notes": ["Electronic permittivity ε∞, with the ions held: 2.20. Well below the gap and above the vibrations, the mean gives a refractive index of 1.483.", "Born charges in e, as means over directions: Na +1.16, Cl +2.26 (principal values +1.29, +2.74 and +2.74), O −1.14 (principal values −2.00, −0.75 and −0.66).", "Static permittivity, with the ions free and the cell held: 5.36. Of the 3.16 that the ions add to the mean, 1.02 comes from the vibration at 141 cm⁻¹ (kinetic energy 48% Na and 45% O), 0.60 from that at 169 cm⁻¹ (58% Na, 30% O and 11% Cl) and 0.39 from that at 80 cm⁻¹ (46% O, 29% Na and 25% Cl). The polar vibrations' mean frequency, weighted by what each adds and taken over inverse squares, is 134 cm⁻¹.", "Optical vibrations at Γ, without the longitudinal shift, run from 70 to 1039 cm⁻¹, and number 57. The lowest one's kinetic energy is 51% O, 29% Cl and 20% Na, and the highest one's 62% O and 38% Cl. With the field that a long polar wave brings, the highest frequency in any direction is 1082 cm⁻¹."]}, "run_times": {"this_calculation": ["Our DFT code, HSE06 DFPT Γ-point phonons with their ground state (20 atoms, 3×3×3 k-mesh): 6.3 min on 32 vCPUs (Intel Xeon).", "Our DFT code, r²SCAN DFPT Γ-point phonons with their ground state, 2 runs (20 atoms): 41 s (3×3×3 k-mesh) and 88 s (32 k-points) on 16 vCPUs (AMD EPYC).", "Our DFT code, HSE06 single point (20 atoms, 3×3×3 k-mesh): 17 s on 16 vCPUs (AMD EPYC).", "Our DFT code, HSE06 DFPT permittivity and Born charges with their ground state (20 atoms, 3×3×3 k-mesh): 1.7 min on 32 vCPUs (AMD EPYC).", "Together these used 4.9 vCPU-hours."]}}